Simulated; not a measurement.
{"formula": "C10H23NOZn", "space_group": "P-1", "property": "band gap under pressure", "method": {"name": "r²SCAN+rVV10, from cells of slightly less and more volume with the shape and atoms relaxed, at 0 K", "program": "dft", "known_error": "In our tests of r²SCAN on nine mostly stiff crystals without moments, the gap's dE/d ln V was on average 1.0 eV from the measured one and its dE/dP 7 meV per GPa, though a soft crystal's error per GPa can be many times that."}, "notes": ["Its molecules, chains or layers are only weakly bound to one another, so the modulus, and any slope per GPa, is rough.", "The remaining notes are on the crystal's structure and ground state.", "In a crystal of molecules, the gap in r²SCAN+rVV10 was typically 35 to 45% narrower than by G₀W₀ in our tests."], "caution": "The crystal's structure or ground state is in some doubt; see the notes after the results.", "values": {"gap_slope_with_pressure_meV_per_GPa": 232, "gap_slope_with_log_volume_eV": -2.37, "least_direct_gap_slope_with_log_volume_eV": -2.37, "hydrostatic_bulk_modulus_GPa": 10.2}, "structure": {"cell": {"a": 8.625, "b": 8.487, "c": 9.378, "alpha": 70.04, "beta": 76.15, "gamma": 62.57}, "sites": [["N", "2i", 0.253, 0.1399, 0.2236], ["H", "2i", 0.0185, 0.171, 0.3768], ["H", "2i", 0.0421, 0.3933, 0.1333], ["H", "2i", 0.0977, -0.0079, 0.286], ["H", "2i", 0.0999, 0.3394, 0.4388], ["H", "2i", 0.1036, 0.212, 0.0479], ["H", "2i", 0.1428, 0.4972, 0.2714], ["H", "2i", 0.1239, 0.881, 0.0259], ["H", "2i", 0.209, -0.0352, 0.4345], ["H", "2i", 0.1273, 0.112, 0.7798], ["H", "2i", 0.2376, 0.3297, 0.0065], ["H", "2i", 0.2714, 0.4031, 0.425], ["H", "2i", 0.2113, 0.7015, 0.9345], ["H", "2i", 0.2231, 0.9446, 0.6748], ["H", "2i", 0.2, 0.4195, 0.7089], ["H", "2i", 0.3172, 0.6832, 0.084], ["H", "2i", 0.3234, 0.092, 0.6603], ["H", "2i", 0.4024, 0.0963, 0.3869], ["H", "2i", 0.2758, 0.5319, 0.7837], ["H", "2i", 0.4219, 0.6099, 0.3447], ["H", "2i", 0.2659, 0.5929, 0.586], ["H", "2i", 0.4123, 0.377, 0.0803], ["H", "2i", 0.4938, 0.7118, 0.4317], ["H", "2i", 0.5094, 0.3446, 0.2372], ["Zn", "2i", 0.4575, 0.8958, 0.1557], ["C", "2i", 0.1374, 0.0641, 0.3373], ["C", "2i", 0.1529, 0.2781, 0.0963], ["C", "2i", 0.2037, 0.3721, 0.3608], ["C", "2i", 0.2453, 0.7783, 0.9855], ["C", "2i", 0.2514, 1.0136, 0.7382], ["C", "2i", 0.3365, 0.2131, 0.2931], ["C", "2i", 0.2977, 0.4755, 0.6881], ["C", "2i", 0.3555, 0.8746, 0.8728], ["C", "2i", 0.4737, 0.2731, 0.1815], ["C", "2i", 0.5149, 0.6713, 0.3266], ["O", "2i", 0.3903, 0.9709, 0.9484]], "relaxed_in": "r²SCAN+rVV10", "starting_structure": "a measured one from the Crystallography Open Database"}, "ground_state": {"method": "r²SCAN+rVV10", "program": "dft", "energy_above_hull_meV_per_atom": 102, "band_gap_eV": 4.3, "magnetic_order": "none"}, "notes_on_the_results": {"notes": ["With 2% less and more volume (steps of 0.02 in ln V), and the shape and atoms relaxed, the pressure changes by +0.22 and −0.18 GPa, which is a bulk modulus of 10.2 GPa. Each 1% of volume changes a by 0.28%, b by 0.45% and c by 0.25%, and the angles too.", "The r²SCAN+rVV10 gap changes by +47 meV when squeezed and by −47 meV when stretched, so dE/d ln V is −2.37 eV and dE/dP is 231.6 meV per GPa.", "The gap stays direct, so the least direct gap has nearly the same slope.", "The remaining notes are on the crystal's structure and ground state.", "The crystal's relaxation moved far from the starting structure.", "Its volume ends 7% smaller than in the measured structure from which it began. The calculation leaves out thermal and zero-point expansion."]}, "run_times": {"this_property": ["r²SCAN+rVV10 relaxation in a fixed cell, 11 runs (72 atoms, 80 k-points): from 32 s (3 steps) to 3.1 min (7 steps) on 16 vCPUs, summing to 17 min.", "r²SCAN+rVV10 single point with band energies, 3 runs (72 atoms, 18 k-points, bands at 52 k-points): 27 to 38 s each on 16 vCPUs (Intel Xeon), summing to 98 s.", "Together these used 5.0 vCPU-hours."]}}